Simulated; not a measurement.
{"formula": "C7H5NO5Pb", "space_group": "P2_1/c", "property": "orbital make-up of the electronic states", "method": {"name": "r²SCAN+rVV10, with Löwdin's projections of the states", "program": "our DFT code", "known_error": "In our tests on 61 crystals, our DFT code and VASP agreed within 0.05 eV on a centre and 1 point on a share nine times in ten, but another choice of orbitals often changes a share by 10 to 60% of itself, and typically moves a centre by 0.1 eV, or by 0.3 for an early metal's d and 0.7 for a metal's p."}, "notes": ["Our DFT code projects the states on free atoms' orbitals, made orthogonal by Löwdin's method, and our own script averages over energy, so counts and shares are approximate.", "A shell's centre is the mean energy of the middle 80% of its filled states, over all its element's atoms, and its marks are the means around their 10% and 90% points. Its count includes its share of the bonds, so a formally empty shell has one too.", "Energies are from the valence-band top, and states are counted down to −12 eV, or −17 for Pb 6s. A shell may have gaps between its marks, so its centre is a mean and needn't be a level. Weight in a distant band can pull a mark far out, and the centre too.", "The shares of the highest filled and the lowest empty state are means over any states that are degenerate with them. Those within 0.3 eV can differ, since a flatter band nearby can outweigh that state.", "The rest of the states lies in shells that aren't named, such as most elements' outer s, or in no orbital, as between the atoms.", "These states are calculated without spin–orbit coupling, which would split Pb 6p.", "The remaining notes are on the crystal's structure and ground state.", "The gap in r²SCAN+rVV10 is typically 20 to 30% too narrow, by our tests."], "caution": "Some of these results are doubtful; see the notes after them.", "structure": {"cell": {"a": 10.827, "b": 11.081, "c": 6.474, "beta": 90.03}, "sites": [["N", "4e", 0.2293, 0.0717, 0.154], ["H", "4e", 0.0466, 0.0194, 0.1577], ["H", "4e", 0.1154, 0.1001, 0.6074], ["H", "4e", 0.2473, 0.5948, 0.1741], ["H", "4e", 0.3419, 0.1477, 0.6082], ["H", "4e", 0.3873, 0.5529, 0.1555], ["Pb", "4e", 0.3135, 0.636, 0.7186], ["C", "4e", 0.0638, 0.2129, 0.1291], ["C", "4e", 0.0724, 0.738, 0.3687], ["C", "4e", 0.1086, 0.0957, 0.1452], ["C", "4e", 0.1482, 0.1923, 0.6179], ["C", "4e", 0.2732, 0.2181, 0.6196], ["C", "4e", 0.3102, 0.1624, 0.1401], ["C", "4e", 0.4454, 0.1316, 0.1548], ["O", "4e", 0.1025, 0.6522, 0.8592], ["O", "4e", 0.1473, 0.6507, 0.3747], ["O", "4e", 0.3101, 0.566, 0.0773], ["O", "4e", 0.4734, 0.029, 0.2288], ["O", "4e", 0.4789, 0.7092, 0.4053]], "relaxed_in": "r²SCAN+rVV10", "starting_structure": "a measured one from the Crystallography Open Database"}, "values": {"filled_shells": {"N 2p": {"electrons_per_atom": 3.6, "centre_eV": -4.47, "lower_mark_eV": -10.0, "upper_mark_eV": -1.3}, "H 1s": {"electrons_per_atom": 0.6, "centre_eV": -6.34, "lower_mark_eV": -9.9, "upper_mark_eV": -3.3}, "Pb 6s": {"electrons_per_atom": 1.9, "centre_eV": -5.02, "lower_mark_eV": -8.2, "upper_mark_eV": -0.3}, "Pb 6p": {"electrons_per_atom": 0.9, "centre_eV": -3.52, "lower_mark_eV": -7.2, "upper_mark_eV": -1.0}, "C 2p": {"electrons_per_atom": 2.5, "centre_eV": -5.37, "lower_mark_eV": -10.2, "upper_mark_eV": -1.4}, "O 2p": {"electrons_per_atom": 4.8, "centre_eV": -3.32, "lower_mark_eV": -7.4, "upper_mark_eV": -0.7}}, "shares_within_0.3_eV_of_the_valence_band_top_percent": {"O 2p": 57, "Pb 6s": 18, "C 2p": 9, "N 2p": 6, "Pb 6p": 3, "H 1s": 1, "the rest": 5}, "shares_within_0.3_eV_of_the_conduction_band_bottom_percent": {"C 2p": 66, "O 2p": 18, "N 2p": 9, "Pb 6p": 2, "the rest": 3}, "shares_of_the_highest_filled_state_percent": {"O 2p": 51, "Pb 6s": 19, "C 2p": 11, "N 2p": 7, "Pb 6p": 5, "H 1s": 1, "the rest": 7}, "shares_of_the_lowest_empty_state_percent": {"C 2p": 67, "O 2p": 20, "Pb 6p": 4, "N 2p": 4, "the rest": 4}}, "ground_state": {"method": "r²SCAN+rVV10", "program": "our DFT code", "energy_above_hull_meV_per_atom": 155, "magnetic_order": "none"}, "notes_on_the_results": {"notes": ["What a shell has below the lowest energy that is counted, as in the 2s bands of N, O and F, is left out, so its count can be short. That limit may run through a band here, so the marks and centres of C 2p may depend on it."]}, "run_times": {"this_property": ["Our DFT code, r²SCAN+rVV10 single point with density of states (76 atoms, 36 k-points, 225-point k-mesh for the density of states): 4.6 min on 16 vCPUs (AMD EPYC)."]}}